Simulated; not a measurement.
{"formula": "Cs2LiAsO4", "space_group": "Cmc2_1", "property": "Seebeck coefficient against doping and temperature", "of": {"carriers": "electrons"}, "method": {"name": "Boltzmann equation at a constant relaxation time, on r²SCAN's bands with spin–orbit coupling", "program": "The DFT code and BoltzTraP2 26.3.1", "known_error": "In our only tests with gaps over 1 eV in r²SCAN, on three oxides and TiCoSb, whose gaps reach 2.2 eV, it fell short of all 14 measured coefficients, typically by a third. Our checks add no k-points between the lines that a note describes, so a value can occasionally be off by several times what they show, above all where many bands cross near an edge, as in a supercell."}, "notes": ["Each mass is that of one parabolic band with as many electrons and the same conductivity or Seebeck coefficient.", "The values without an axis are for grains of all orientations side by side.", "While one sign of carrier conducts, the coefficient depends on how the relaxation time changes with energy, and not on its length. The second set of values has scattering in proportion to the density of states, which in doped crystals missed measurements by more, nearly always falling short, and sometimes had the wrong sign.", "The highest power factor is sought among the dopings of 10¹⁷ to 10²¹ per cm³ that give the coefficient the carriers' own sign, and leave the Fermi level within 0.5 eV of the gap.", "Doping only moves the Fermi level in the static crystal's bands, which is crude at 10²¹ per cm³. Phonon drag and polarons are left out, and whether the crystal can be so doped or so heated isn't calculated.", "The remaining notes are on the crystal's structure and ground state.", "The gap in r²SCAN is typically 20 to 30% too narrow, by our tests."], "caution": "Some of these results are doubtful; see the notes after them.", "values": {"net_doping_per_cm3": [1e+18, 1e+19, 1e+20, 1e+21], "seebeck_coefficient_microvolt_per_K": {"300 K": [-389, -199, -62, null], "600 K": [-479, -284, -114, null], "900 K": [-533, -336, -155, null]}, "seebeck_coefficient_with_scattering_by_density_of_states_microvolt_per_K": {"300 K": [-343, -159, -38, null], "600 K": [-431, -237, -77, null], "900 K": [-482, -286, -110, null]}, "seebeck_coefficient_by_axis_microvolt_per_K": {"a": {"300 K": [-388, -199, -62, null], "600 K": [-479, -284, -114, null], "900 K": [-532, -336, -154, null]}, "b": {"300 K": [-389, -200, -62, null], "600 K": [-480, -285, -115, null], "900 K": [-534, -338, -156, null]}, "c": {"300 K": [-388, -199, -61, null], "600 K": [-479, -284, -114, null], "900 K": [-532, -336, -154, null]}}, "conductivity_over_relaxation_time_1e18_per_ohm_m_s": {"300 K": [0.062, 0.62, 5.8, null], "600 K": [0.06, 0.6, 5.7, null], "900 K": [0.058, 0.58, 5.5, null]}, "conductivity_over_relaxation_time_by_axis_1e18_per_ohm_m_s": {"a": {"300 K": [0.057, 0.57, 5.3, null], "600 K": [0.055, 0.55, 5.2, null], "900 K": [0.053, 0.53, 5.1, null]}, "b": {"300 K": [0.07, 0.69, 6.6, null], "600 K": [0.068, 0.67, 6.5, null], "900 K": [0.065, 0.65, 6.3, null]}, "c": {"300 K": [0.06, 0.6, 5.6, null], "600 K": [0.058, 0.57, 5.5, null], "900 K": [0.055, 0.55, 5.3, null]}}, "fermi_level_above_the_conduction_band_bottom_eV": {"300 K": [-0.05, 0.02, 0.17, null], "600 K": [-0.16, -0.03, 0.15, null], "900 K": [-0.29, -0.1, 0.13, null]}, "conductivity_mass_in_electron_masses": {"300 K": [0.45, 0.45, 0.48, null], "600 K": [0.47, 0.47, 0.49, null], "900 K": [0.49, 0.49, 0.51, null]}, "seebeck_mass_in_electron_masses": {"300 K": [0.44, 0.44, 0.45, null], "600 K": [0.45, 0.45, 0.46, null], "900 K": [0.45, 0.45, 0.46, null]}, "highest_power_factor_over_relaxation_time_1e10_W_per_m_K2_s": {"300 K": 2.8, "600 K": 7.6, "900 K": 13}, "doping_at_that_power_factor_per_cm3": {"300 K": 3e+19, "600 K": 7e+19, "900 K": 1e+20}, "seebeck_coefficient_at_that_power_factor_microvolt_per_K": {"300 K": -131, "600 K": -133, "900 K": -139}, "gap_of_these_bands_eV": 4.78}, "structure": {"cell": {"a": 5.979, "b": 12.261, "c": 8.201}, "sites": [["Cs", "4a", 0, 0.0664, 0], ["Cs", "4a", 0, 0.3953, 0.1466], ["Li", "4a", 0, 0.2067, 0.4165], ["As", "4a", 0, 0.3017, 0.7023], ["O", "4a", 0, 0.1658, 0.6586], ["O", "4a", 0, 0.3619, 0.5152], ["O", "8b", 0.2321, 0.3383, 0.8073]], "relaxed_in": "r²SCAN", "starting_structure": "a measured one from the Crystallography Open Database"}, "ground_state": {"method": "r²SCAN", "program": "dft", "energy_above_hull_meV_per_atom": 0, "magnetic_order": "none"}, "notes_on_the_results": {"notes": ["The bands have a gap of 4.78 eV, against a gap of 4.78 eV without spin–orbit coupling.", "Within 0.3 eV of their bottom, the conduction bands have minima at Γ (one valley).", "The sums count the calculated bands' states within 1.2 eV of the band edges, with BoltzTraP2's limit on the Fermi function's argument (fd._FD_XMAX) set to 60. For the second set, our script finds the mean squared velocity at each energy in bins of 0.005 meV, on up to eight randomly shifted k-meshes.", "BoltzTraP2 interpolated the bands from 337 k-points that symmetry leaves distinct, and misses further points near the edges by about 1 meV. The crystal's lattice planes lie up to 8.2 Å apart, so each k-point near a band edge was put on a line of 16 across the zone, at right angles to those planes. As a check, the sums were repeated with lines of half as many, and with a Fourier series that is smoother from one line to the next, each time with other random shifts. That changes the given tables of Seebeck coefficients and conductivities by 4% or less, with a coefficient's size taken as at least 86 μV/K and at most 500.", "A null Seebeck coefficient at one doping is where the Fermi level would lie over 0.5 eV beyond the gap, which wasn't calculated."]}, "run_times": {"this_property": ["r²SCAN+SOC single point with band energies, 3 runs (16 atoms, 45 k-points): from 15 s (bands at 25 k-points) to 48 s (bands at 72 k-points) on 16 vCPUs, summing to 93 s.", "r²SCAN+SOC single point with band energies (16 atoms, 45 k-points, bands at 237 k-points): 5.3 min on 16 vCPUs (Intel Xeon).", "BoltzTraP2, band interpolation and Boltzmann transport, 3 runs (16 atoms, 32 bands): from 46 s to 48 s (both of those: 337 irreducible k-points) on 4 vCPUs (Intel Xeon), summing to 2.3 min.", "BoltzTraP2, band interpolation and search for valleys (16 atoms, 32 bands, 106 irreducible k-points): 5 s on 4 vCPUs (AMD EPYC).", "Together these used 2.0 vCPU-hours."]}}